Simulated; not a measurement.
{"formula": "RbSrTiBr6", "space_group": "Cc", "property": "effective masses", "method": {"name": "r²SCAN+U+rVV10 without spin–orbit coupling or phonons, as the bare bands' conductivity masses, averaged over each edge's carriers at 300 K", "program": "The DFT code and BoltzTraP2 26.3.1"}, "notes": ["A carrier's mass is the harmonic mean over directions.", "The distance to the next band is the least at one k-point, among the states within 0.1 eV of the edge.", "A density-of-states mass is that of one band with both spins which would hold as many carriers.", "The moments are held in their order, which a real crystal may have lost at 300 K. Another order, even of nearly the same energy, can halve or double a heavy mass.", "Values are capped at 50 mₑ. A heavier mass is only rough, and the interpolation's noise can make it far too light.", "These masses can depend strongly on the U, and with the same U two codes differed by a quarter in one of our tests. Real carriers in such a crystal may hop as small polarons, which are left out.", "Coordinates of k are in the reciprocal axes of the conventional cell.", "The remaining notes are on the crystal's structure and ground state.", "In our tests on five chlorides and bromides, the gap in r²SCAN with a U was up to 1.5 eV too narrow.", "r²SCAN+U+rVV10 can choose the wrong magnetic order, or give one to a crystal that really has none.", "A U can give moments to a compound with one d electron that really has none, as it does the metal SrVO₃, and VO₂, whose ions really pair.", "With a U, an order of the d orbitals can distort a crystal far more than it really does."], "caution": "Some of these results are doubtful; see the notes after them.", "values": {"electron_mass_mₑ": 12, "electron_masses_by_direction_mₑ": {"along a": 4.9, "along b": 29, "along c": "over 50"}, "electron_density_of_states_mass_mₑ": 7.3, "effective_density_of_conduction_states_at_300_K_per_cm3": 5e+20, "conduction_bottom_at": "zone-boundary point k = (0, 1, 0)", "distance_to_the_next_conduction_band_of_its_spin_eV": 0.0, "distance_to_the_conduction_bottom_of_the_other_spin_eV": 0.67, "hole_mass_mₑ": 11, "hole_masses_by_direction_mₑ": {"along b": 8.7, "at 10° from [101]": 9.3, "at 20° from a": 20}, "hole_density_of_states_mass_mₑ": 4.6, "effective_density_of_valence_states_at_300_K_per_cm3": 2.5e+20, "valence_top_at": "zone-boundary point k = (0, 1, 0)", "distance_to_the_next_valence_band_of_its_spin_eV": 0.0, "distance_to_the_valence_top_of_the_other_spin_eV": 1.07}, "structure": {"cell": {"a": 7.247, "b": 12.765, "c": 12.229, "beta": 90.4}, "sites": [["Rb", "4a", 0, 0.0004, 0], ["Sr", "4a", 0.003, 0.3346, 0.3039], ["Ti", "4a", 0.004, 0.3326, 0.8573], ["Br", "4a", 0.086, 0.1648, 0.7431], ["Br", "4a", 0.2023, 0.4569, 0.7397], ["Br", "4a", 0.2061, 0.129, 0.2417], ["Br", "4a", 0.2728, 0.2774, 0.9835], ["Br", "4a", 0.2862, 0.2717, 0.4851], ["Br", "4a", 0.4521, 0.004, 0.482]], "relaxed_in": "r²SCAN+U+rVV10 (U = 1.4 eV on Ti)", "starting_structure": "a calculated one from the Alexandria database"}, "ground_state": {"method": "r²SCAN+U+rVV10", "program": "dft", "energy_above_hull_meV_per_atom": 43, "magnetic_order": "ferromagnetic", "kind_of_order_is_decided_in_this_method": false}, "notes_on_the_results": {"notes": ["Electrons, whose edge lies at the zone-boundary point k = (0, 1, 0): 4.89 mₑ along a, 29.3 along b and 66 along c, with a harmonic mean of 11.8. Their density-of-states mass, that of one band with both spins which would hold as many carriers as all their valleys do, is 7.32 mₑ. At the edge's own wavevector, the next band of its spin lies 0.04 eV higher. Among the states within 0.1 eV of the edge, that vertical distance falls to zero. The other spin's edge lies about 0.67 eV higher.", "The remaining notes are on the crystal's structure and ground state.", "The crystal's relaxation moved far from the starting structure.", "The crystal's relaxation began in space group P-31c with 18 atoms in the primitive cell, and didn't keep that symmetry.", "The magnetic order is undecided, since the lowest states are too close to rank with confidence. The spins lie 7.2 Å or more apart and hardly couple, so they would be paramagnetic at all but the lowest temperatures.", "The gap depends on the order: in r²SCAN+U+rVV10 and on the same k-points, another state, with opposed spins and no net moment, has a gap that is 0.07 eV wider."], "on_the_method": {"known_error": "We have no test on magnets or on bands as narrow as its electrons' and holes', whose masses depend strongly on the functional and the U, and whose real carriers often hop as small polarons."}}, "run_times": {"this_property": ["r²SCAN+U+rVV10 single point with band energies, 5 runs (18 atoms, 80 k-points, spin-polarised): from 38 s (bands at 33 k-points) to 6.2 min (bands at 320 k-points) on 16 vCPUs (Intel Xeon), summing to 14 min.", "BoltzTraP2, band interpolation and Boltzmann transport (18 atoms, 6 bands, 204 irreducible k-points): 3 s on 4 vCPUs (AMD EPYC).", "Together these used 3.6 vCPU-hours."]}}